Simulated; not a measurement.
{"formula": "PdAu6Zn8", "space_group": "R-3", "property": "plasma frequency and Fermi velocity", "method": {"name": "r²SCAN", "program": "The DFT code and BoltzTraP2 26.3.1", "known_error": "In our tests on 28 metals, its plasma frequencies missed the measured ones by 13% in the median and were mostly too high, most of all in the magnets Fe and FeSn, at 1.7 and 2.6 times the measured."}, "notes": ["BoltzTraP2 interpolated the bands from 9160 irreducible k-points. The sums over the Fermi surface are at 300 K, without spin–orbit coupling. The plasma frequency is Drude's, unscreened. All electrons are taken to have one mean free path λ, which isn't calculated. Correlations that make electrons heavier are left out."], "structure": {"cell": {"a": 7.528, "c": 15.889}, "sites": [["Pd", "3a", 0, 0, 0], ["Au", "18f", 0.0011, 0.3511, 0.9401], ["Zn", "6c", 0, 0, 0.3356], ["Zn", "18f", 0.0009, 0.3068, 0.1132]], "relaxed_in": "r²SCAN", "starting_structure": "a calculated one from the Alexandria database"}, "values": {"plasma_frequency_eV": 5.6, "rms_fermi_velocity_1e5_m_per_s": 8.23, "resistivity_times_mean_free_path_1e-16_ohm_m2": 13.7, "lowest_plasma_frequency_eV": 5.3, "highest_plasma_frequency_eV": 6.17, "resistivity_times_mean_free_path_along_best_axis_1e-16_ohm_m2": 12.1, "resistivity_times_mean_free_path_along_worst_axis_1e-16_ohm_m2": 14.7}, "ground_state": {"method": "r²SCAN", "program": "dft", "energy_above_hull_meV_per_atom": 79, "magnetic_order": "none"}, "notes_on_the_results": {"notes": ["The plasma frequency is 5.30 eV in the ab plane and 6.17 along c, with a root mean square of 5.60. On their own k-mesh, these sums have 0.31 states per eV and atom at the Fermi level.", "The resistivity times λ is 14.7 × 10⁻¹⁶ Ω m² in the ab plane and 12.1 along c, with a harmonic mean of 13.7."]}, "run_times": {"this_property": ["r²SCAN single point with band energies, 22 runs (15 atoms, 162 k-points): from 13 s (bands at 56 k-points) to 3.4 min (bands at 1,017 k-points) on 16 vCPUs, summing to 32 min.", "BoltzTraP2, band interpolation and Boltzmann transport, 5 runs (15 atoms, 6 bands): from 4 s (56 irreducible k-points) to 45 s (2,892 irreducible k-points) on 4 vCPUs (AMD EPYC), summing to 78 s.", "BoltzTraP2, band interpolation and Boltzmann transport (15 atoms, 6 bands, 9,160 irreducible k-points): 4.1 min on 32 vCPUs (Intel Xeon).", "Together these used 11 vCPU-hours."]}}